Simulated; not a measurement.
{"formula": "Ti2Mn3Al", "space_group": "P4/mmm", "property": "altermagnetism and spin splitting", "method": {"name": "r²SCAN", "program": "dft", "known_error": "Its classing of a given order agreed with a second analysis for all 137 antiferromagnets in our tests, so it is as sure as the calculated order and structure."}, "notes": ["The remaining notes are on the crystal's structure and ground state.", "r²SCAN can give a metal moments that are too large, or that the real one lacks, and can choose the wrong order.", "r²SCAN's large moments on Mn made several metals' volumes over 5% too large in our tests."], "values": {"is_altermagnet": false, "largest_spin_moment_within_a_sphere_μB": 3.11}, "structure": {"cell": {"a": 3.155, "c": 8.796}, "sites": [["Ti", "2g", 0, 0, 0.1736], ["Mn", "1c", 0.5, 0.5, 0], ["Mn", "2h", 0.5, 0.5, 0.3333], ["Al", "1b", 0, 0, 0.5]], "relaxed_in": "r²SCAN", "starting_structure": "a calculated one from the Alexandria database"}, "ground_state": {"method": "r²SCAN", "program": "dft", "energy_above_hull_meV_per_atom": 46, "magnetic_order": "antiferromagnetic"}, "notes_on_the_results": {"notes": ["In the calculated order, spins are opposed in all of the Mn2–Mn2 pairs at 2.93 Å and in none of the Mn1–Mn1 pairs at 3.15 Å. An element's sites are numbered as they come in the structure. The real crystal's pattern can be another.", "It isn't an altermagnet, since a translation takes one spin's atoms to the other's, which makes the two spins' bands the same at every k-point. None of the orders that were searched is one."]}}